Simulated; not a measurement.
{"subject": "Zn₂SnO₄ with Ce on 12.5% of the Sn sites (1.5×10²¹ cm⁻³)", "series": ["Dopants on 12.5% of the Sn sites of Zn₂SnO₄ (1.5×10²¹ cm⁻³)", "Ce on Sn in Zn₂SnO₄"], "host": {"name": "Zn₂SnO₄", "space_group": "P4_122", "conventional_vectors_ang": {"a": [6.133, 0.0, 0.0], "b": [0.0, 6.133, 0.0], "c": [0.0, 0.0, 8.615]}, "about": "Its lattice was relaxed beforehand in our DFT code, with r²SCAN. It's an inverse spinel with its octahedral Zn and Sn ordered.", "conduction_edge_at": "Γ", "valence_edge_at": "0.56 of the way from Γ to Z"}, "cell": {"about": "One neutral dopant in a periodic cell with the undoped lattice, so the dopants form an ordered array, all of them substitutional, with no pairs, clusters or compensating defects. It doesn't show whether so much can be dissolved, or how much of it would be active in a real sample. In particular, one neutral dopant can't form a negative DX centre by taking another's electron.", "formula": "Zn16Sn7O32Ce", "nearest_dopants_apart_ang": 8.7, "vectors_ang": [[6.133, 6.133, 0.0], [-6.133, 6.133, 0.0], [0.0, 6.133, 8.615]]}, "structure": {"method": "r²SCAN in VASP 6.6.1 (our patched build), on a k-mesh of 3×3×3, through Γ, with our own optimiser. PBEsol first relaxed 6 starts with no symmetry in a cell of 56 atoms: the dopant on its site, with its neighbours moved out or in, with a bond broken in either of two ways, and shaken. r²SCAN then relaxed the lowest few there, each with the symmetry that it nearly had, and the best once more with no symmetry and a bond stretched. A form with less symmetry is taken only if it's lower by about 0.03 eV. In r²SCAN, a dopant whose valence differs from the replaced atom's began with a moment, and unless one is given lost it, or was lower without it. A hybrid's own relaxation, which wasn't run, might trap a carrier that this leaves free.", "site": "Sn site, beside 6 O", "point_group": "2", "keeps_the_site's_symmetry": true, "dopant's_move_ang": 0.13, "bonds_ang": ["O 2.155", "O 2.155", "O 2.248", "O 2.248", "O 2.314", "O 2.314"], "the_replaced_atom's_bonds_ang": ["O 2.035", "O 2.035", "O 2.080", "O 2.080", "O 2.112", "O 2.112"], "atoms_near_the_dopant_ang": ["Ce 0.000 0.000 0.000", "O 1.654 -1.378 0.091", "O -1.654 -1.378 -0.091", "O 0.185 0.274 2.223", "O -0.186 0.274 -2.223", "O 1.586 1.681 0.121", "O -1.586 1.681 -0.121", "Zn -3.088 0.094 -0.021", "Zn 3.088 0.094 0.021", "Zn 1.751 -1.296 2.211", "Zn -1.751 -1.296 -2.211", "Sn 1.644 1.779 2.189", "Sn -1.644 1.779 -2.189", "Zn 1.551 -2.930 -1.108", "Zn -1.551 -2.930 1.108", "Zn -1.517 0.272 3.267", "Zn 1.517 0.272 -3.267", "O -0.138 -2.860 -2.222", "O 0.138 -2.860 2.222", "O 3.025 0.278 2.116", "O -3.025 0.278 -2.116", "O -3.110 0.273 2.092", "O 3.110 0.273 -2.093", "Zn -1.523 3.281 1.068", "Zn 1.523 3.281 -1.068", "O 0.131 3.250 2.240", "O -0.131 3.250 -2.240"]}, "lattice_strain": {"method": "r²SCAN in VASP 6.6.1 (our patched build): the doped cell's stress, less the undoped cell's and corrected for the plane waves' cutoff and the forces left on its atoms, over the host's stiffness. This is the strain that would free the cell, to first order, averaged over the dopant's orientations. It includes the free carriers' own effect. The bands below are at the undoped lattice, and the gap's further change is the undoped host's under this strain, in r²SCAN.", "known_error": "Against measured lattices, for 17 dopants in Si, Ge, diamond, GaAs, GaSb and two oxides, the median error in the strain over the dopants' density was 0.25 Å³, or 9%, with every sign right, which passed our check. In those oxides, Nb's in SrTiO₃ was 1% too large, and Sn's in In₂O₃ 37% too small. It has no layered host.", "mean_linear_strain_percent": 0.404, "by_axis_percent": {"across c": 0.377, "along c": 0.459}, "linear_strain_over_the_dopants'_density_ang3": 2.62, "gap's_further_change_eV": -0.052}, "bands": {"method": "Each method is a self-consistent run in VASP 6.6.1 (our patched build) on the structure above, with a Gaussian smearing of 0.08 eV and no spin–orbit coupling. Our own script unfolds its orbitals by projecting them on the host's Bloch states. A doped cell's band edge is where most of the weight of the host's edge state has gone, so the dopant's own states may lie in the gap beyond it. Where the dopant splits degenerate states, an edge or valley is the mean of those that fold onto one k-point of the cell. Changes are from the same cell with no dopant, and an edge's own shift is against the mean potential at the cores of the host's atoms beyond the dopant's neighbours. A share on an atom is that of the weight within all the atoms' spheres. Carriers count as free where over half of their orbital (or 35%, if that gives a whole number of them) lies on the host's few states nearest the edge, or nearly all on its nearest dozen, and the edge itself holds some. Two filled orbitals that share one such state evenly count as one. The plane waves reach 430 eV, with the PAW files Ce_GW, O_GW, Sn_d and Zn_GW. The array folds host states near the conduction edge onto each other, and the dopant's self-consistent potential mixes them. The scattering potential is the root-mean-square matrix element between those that first become nearly level, about 1.69 eV from the edge and 0.81 Å⁻¹ apart, times the cell's volume. Where a second band is nearly level at the same wavevector, the mean includes the element with it too, which may be zero by symmetry. In the Born approximation the rate of scattering between them goes as its square. It isn't a mobility, and says nothing of scattering between other states. It's left out where the dopant mixes them strongly with further levels. Levels are from the doped cell's valence edge, and their ranges are over the k-points that were run. The dopant's own are the states with over a quarter of their weight on it, within the energies that were looked at.", "known_error": "It missed our check on the differences between one host's dopants. In our tests on F in ZnO and Al in Si, a cutoff of 620 eV with finer grids moved the meta-GGAs' change of gap, Fermi level and mass by at most 1%. For Al in 54 atoms of Si, a finer k-mesh moved HSE06's by 3%, 1% and under 1%. The array's shape matters. For 147 dopants in two shapes of cell, scaled to one concentration, r²SCAN's change of gap differed by a median of 0.012 eV (28% of it), and for one in ten by over 0.04 eV, or more than its own size.", "HSE06, a screened hybrid": {"k_mesh": "2×2×2, shifted off Γ", "spin": "It was run without spin.", "outcome": "It gives no free carriers.", "undoped_gap_eV": 3.226, "gap_change_eV": 0.191, "conduction_edge": {"shift_eV": 0.195, "weight_kept_percent": 90, "on_the_dopant_percent": 1.1}, "valence_edge": {"shift_eV": 0.004, "weight_kept_percent": 96, "on_the_dopant_percent": 0.8}, "gap_between_the_cell's_filled_and_empty_bands_at_the_k_points_run_eV": 3.381, "scattering_potential_for_electrons_eV_ang3": 33.0, "dopant's_own_levels": [{"shell": "f", "lies": "in the conduction band", "mean_eV": 4.29, "range_eV": [4.04, 4.5], "filled_percent": 0, "on_the_dopant_percent": 95}], "energies_looked_at_eV": [-1.1, 6.9]}, "r²SCAN, a meta-GGA": {"k_mesh": "4×4×4, shifted off Γ", "spin": "It was run without spin.", "outcome": "It gives no free carriers.", "undoped_gap_eV": 2.006, "gap_change_eV": 0.203, "conduction_edge": {"shift_eV": 0.204, "weight_kept_percent": 87, "on_the_dopant_percent": 1.9}, "valence_edge": {"shift_eV": 0.002, "weight_kept_percent": 96, "on_the_dopant_percent": 0.7}, "gap_between_the_cell's_filled_and_empty_bands_at_the_k_points_run_eV": 2.173, "conduction_band_at_the_level_that_one_electron_for_each_dopant_would_reach": {"slope_over_the_undoped_band's": 0.97, "with_only_the_seven_nearest_put_down_to_the_array": 0.95, "with_the_array's_own_slowing": 0.9, "weight_kept_percent": 81, "on_the_dopant_percent": 6.2, "mostly_in_its_shell": "f", "on_the_replaced_atom_when_undoped_percent": 2.7}, "scattering_potential_for_electrons_eV_ang3": 35.0, "dopant's_own_levels": [{"shell": "f", "lies": "in the conduction band", "mean_eV": 2.24, "range_eV": [2.23, 2.24], "filled_percent": 0, "on_the_dopant_percent": 99}, {"shell": "f", "lies": "in the conduction band", "mean_eV": 2.74, "range_eV": [2.53, 3.17], "filled_percent": 0, "on_the_dopant_percent": 92}], "energies_looked_at_eV": [-1.1, 5.7]}, "TASK, a meta-GGA made for band gaps": {"k_mesh": "4×4×4, shifted off Γ", "spin": "It was run without spin.", "outcome": "It gives no free carriers.", "undoped_gap_eV": 2.892, "gap_change_eV": 0.19, "conduction_edge": {"shift_eV": 0.191, "weight_kept_percent": 74, "on_the_dopant_percent": 15.0, "split_between": [{"shift_eV": 0.191, "weight_percent": 73}, {"shift_eV": 0.371, "weight_percent": 16}]}, "valence_edge": {"shift_eV": 0.001, "weight_kept_percent": 97, "on_the_dopant_percent": 0.6}, "gap_between_the_cell's_filled_and_empty_bands_at_the_k_points_run_eV": 2.388, "conduction_band_at_the_level_that_one_electron_for_each_dopant_would_reach": {"slope_over_the_undoped_band's": 1.02, "with_only_the_seven_nearest_put_down_to_the_array": 1.0, "with_the_array's_own_slowing": 0.93, "weight_kept_percent": 89, "on_the_dopant_percent": 1.6, "mostly_in_its_shell": "f", "on_the_replaced_atom_when_undoped_percent": 3.1}, "scattering_potential_for_electrons_eV_ang3": 48.0, "impurity_bands_in_the_gap": [{"mean_eV": 2.43, "range_eV": [2.43, 2.43], "filled_percent": 0, "on_the_dopant_percent": 99, "on_its_neighbours_percent": 0, "can_hold_electrons": 2}, {"mean_eV": 2.72, "range_eV": [2.7, 2.74], "filled_percent": 0, "on_the_dopant_percent": 97, "on_its_neighbours_percent": 2, "can_hold_electrons": 6}], "dopant's_own_levels": [{"shell": "f", "lies": "in the gap", "mean_eV": 2.43, "range_eV": [2.43, 2.43], "filled_percent": 0, "on_the_dopant_percent": 99}, {"shell": "f", "lies": "in the gap", "mean_eV": 2.72, "range_eV": [2.7, 2.74], "filled_percent": 0, "on_the_dopant_percent": 97}, {"shell": "f", "lies": "in the conduction band", "mean_eV": 3.15, "range_eV": [3.03, 3.29], "filled_percent": 0, "on_the_dopant_percent": 91}], "energies_looked_at_eV": [-1.2, 6.6], "notes": ["The cell's own gap is narrower than that between these edges, since other states lie between them."]}, "LAK, a meta-GGA made for gaps and bonding": {"k_mesh": "4×4×4, shifted off Γ", "spin": "It was run without spin.", "outcome": "It gives no free carriers.", "undoped_gap_eV": 2.263, "gap_change_eV": 0.201, "conduction_edge": {"shift_eV": 0.202, "weight_kept_percent": 87, "on_the_dopant_percent": 2.6}, "valence_edge": {"shift_eV": 0.001, "weight_kept_percent": 96, "on_the_dopant_percent": 0.7}, "gap_between_the_cell's_filled_and_empty_bands_at_the_k_points_run_eV": 2.251, "conduction_band_at_the_level_that_one_electron_for_each_dopant_would_reach": {"slope_over_the_undoped_band's": 0.99, "with_only_the_seven_nearest_put_down_to_the_array": 0.96, "with_the_array's_own_slowing": 0.92, "weight_kept_percent": 84, "on_the_dopant_percent": 4.6, "mostly_in_its_shell": "f", "on_the_replaced_atom_when_undoped_percent": 2.8}, "scattering_potential_for_electrons_eV_ang3": 35.0, "impurity_bands_in_the_gap": [{"mean_eV": 2.29, "range_eV": [2.29, 2.29], "filled_percent": 0, "on_the_dopant_percent": 99, "on_its_neighbours_percent": 0, "can_hold_electrons": 2}], "dopant's_own_levels": [{"shell": "f", "lies": "in the gap", "mean_eV": 2.29, "range_eV": [2.29, 2.29], "filled_percent": 0, "on_the_dopant_percent": 99}, {"shell": "f", "lies": "in the conduction band", "mean_eV": 2.88, "range_eV": [2.66, 3.37], "filled_percent": 0, "on_the_dopant_percent": 93}], "energies_looked_at_eV": [-1.1, 6.0], "notes": ["The cell's own gap is narrower than that between these edges, since other states lie between them."]}, "agreement": "The methods agree on the number of free carriers. At the undoped lattice the gap widens in HSE06, r²SCAN, TASK and LAK."}, "run_times": ["PBEsol relaxation of a doped cell in VASP, 6 runs (56 atoms): 410 to 1,447 s each on 8 vCPUs (AMD EPYC, Intel Xeon).", "r²SCAN relaxation of a doped cell in VASP, 2 runs (56 atoms): 1,132 to 7,625 s each on 32 vCPUs (AMD EPYC, Intel Xeon).", "r²SCAN stress of the doped cell in VASP (56 atoms): 3,155 s on 32 vCPUs (Intel Xeon).", "r²SCAN stress of the undoped cell in VASP (56 atoms): 788 s on 32 vCPUs (AMD EPYC).", "r²SCAN bands of the doped cell in VASP (56 atoms): 1,449 s on 32 vCPUs (AMD EPYC).", "r²SCAN bands of the undoped cell in VASP (56 atoms): 653 s on 32 vCPUs (AMD EPYC).", "TASK bands of the doped cell in VASP (56 atoms): 1,719 s on 32 vCPUs (Intel Xeon).", "TASK bands of the undoped cell in VASP (56 atoms): 487 s on 32 vCPUs (AMD EPYC).", "LAK bands of the doped cell in VASP (56 atoms): 1,007 s on 32 vCPUs (AMD EPYC).", "LAK bands of the undoped cell in VASP (56 atoms): 460 s on 32 vCPUs (AMD EPYC).", "HSE06 bands of the doped cell in VASP (56 atoms): 3,620 s on 32 vCPUs (Intel Xeon).", "HSE06 bands of the undoped cell in VASP (56 atoms): 4,533 s on 32 vCPUs (AMD EPYC)."]}